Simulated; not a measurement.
{"formula": "Na3AlP3O9N", "space_group": "P2_13", "property": "refractive index and optical absorption", "method": {"name": "r²SCAN by independent particles, moved to HSE06's gap, without excitons, local fields, phonons or spin–orbit coupling", "program": "dft", "known_error": "In our tests on 54 crystals with direct gaps over 1.2 eV, it missed the refractive index measured below the gap by 3% on average, while Abbe numbers were about a quarter too high, and absorption near the edge was often only half the measured."}, "notes": ["The onsets share the error of HSE06's gap. In our tests on 19 crystals other than halides to which it gave over 6 eV, HSE06 missed the measured gap, mostly an edge of absorption, by 0.65 eV on average, and was usually too narrow.", "The remaining notes are on the crystal's structure and ground state.", "The gap in r²SCAN is typically 20 to 30% too narrow, by our tests."], "structure": {"cell": {"a": 9.279}, "sites": [["Na", "4a", 0.0102, 0.0102, 0.0102], ["Na", "4a", 0.3917, 0.3917, 0.3917], ["Na", "4a", 0.7992, 0.7992, 0.7992], ["Al", "4a", 0.5813, 0.5813, 0.5813], ["P", "12b", 0.0784, 0.2406, 0.3293], ["O", "12b", 0.0019, 0.1011, 0.3714], ["O", "12b", 0.0315, 0.8457, 0.2349], ["O", "12b", 0.0511, 0.8375, 0.8099], ["N", "4a", 0.1924, 0.1924, 0.1924]], "relaxed_in": "r²SCAN", "starting_structure": "a measured one from the Crystallography Open Database"}, "values": {"refractive_index_at_long_wavelengths": 1.58, "electronic_permittivity": 2.5, "refractive_index_at_589_nm": 1.59, "abbe_number": 79, "onset_of_direct_absorption_at_1_per_μm_eV": 7.92, "onset_above_band_gap_eV": 1.0, "onset_of_direct_absorption_at_10_per_μm_eV": 8.84, "direct_absorption_at_589_nm_per_μm": 0, "efficiency_of_an_ideal_solar_cell_0.5_μm_thick_by_direct_absorption_percent": 0.0}, "ground_state": {"method": "r²SCAN", "program": "dft", "energy_above_hull_meV_per_atom": 0, "magnetic_order": "none"}, "notes_on_the_results": {"notes": ["Every transition is moved up by 1.05 eV, which makes the least direct gap 6.94 eV, as in HSE06. That is also its band gap, to within 0.02 eV.", "The transition across r²SCAN's least direct gap, at Γ, is forbidden or nearly so: its Kane energy 2|p|²/m is under 0.01 eV. The first transition at that point whose mean Kane energy is 1 eV or more lies 1.53 eV higher.", "Direct absorption that is under 1 per μm, but can still matter in a thick piece, begins at the least direct gap of 6.94 eV.", "Up to 14 eV, the mean ε₂, smoothed by 0.1 eV, has a peak of 3.5 at 11.0 eV."]}, "run_times": {"this_property": ["HSE06 single point (68 atoms, 2×2×2 k-mesh): 18 s on 32 vCPUs (AMD EPYC).", "r²SCAN single point with independent-particle optics (68 atoms, 3×3×3 k-mesh, 401 bands, k·p interpolation between the k-points): 52 s on 16 vCPUs (AMD EPYC).", "r²SCAN single point with independent-particle optics (68 atoms, 3×3×3 k-mesh, 1 k-point for the optics, 128 empty bands): 31 s on 16 vCPUs (AMD EPYC).", "Together these used 32 vCPU-minutes."]}}